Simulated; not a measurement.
{"formula": "Bi2TeSeCl2", "space_group": "P3m1", "property": "refractive index and optical absorption", "method": {"name": "r²SCAN with spin–orbit coupling, by independent particles, with the shift that would give HSE06's gap without the coupling, and without excitons, local fields or phonons", "program": "dft", "known_error": "In our tests it missed 15 measured gaps of compounds of Tl, Pb or Bi by 0.4 eV on average, mostly too low, and eight refractive indices were 4% too high."}, "notes": ["Each transition is smeared by 0.1 eV, which limits how well an onset is placed.", "Local fields would lower the index and the absorption most for light polarised perpendicular to its layers. In our tests on four layered semiconductors, that index less the one within the layers was 0.2 to 0.6 too high, so a large birefringence may be half the real one, and a small one many times too small or of the wrong sign.", "The remaining notes are on the crystal's structure and ground state.", "The ground state's two gaps alone don't show whether spin–orbit coupling has inverted the bands.", "Without spin–orbit coupling, the gap in r²SCAN+rVV10 of a compound of Pb, Bi or Po can be far wider than the real one, as it is in PbTe and Bi₂Te₃.", "With spin–orbit coupling a gap in r²SCAN+rVV10 is usually too narrow, unless the bands are inverted, so it needn't be nearer the real one than the gap without."], "values": {"refractive_index_at_long_wavelengths": 3.13, "electronic_permittivity": 9.82, "refractive_index_at_589_nm": 3.51, "refractive_index_at_589_nm_by_polarisation": {"across c": 3.71, "along c": 3.1}, "birefringence_at_long_wavelengths": 0.526, "birefringence_at_589_nm": 0.617, "abbe_number": null, "onset_of_direct_absorption_at_1_per_μm_eV": 0.84, "onset_above_band_gap_eV": 0.05, "onset_of_direct_absorption_at_10_per_μm_eV": 1.78, "direct_absorption_at_589_nm_per_μm": 14, "efficiency_of_an_ideal_solar_cell_0.5_μm_thick_by_direct_absorption_percent": 22.6}, "structure": {"cell": {"a": 4.177, "c": 12.446}, "sites": [["Bi", "1a", 0, 0, 0], ["Bi", "1b", "1/3", "2/3", 0.4798], ["Te", "1a", 0, 0, 0.6232], ["Se", "1b", "1/3", "2/3", 0.1214], ["Cl", "1c", "2/3", "1/3", 0.3433], ["Cl", "1c", "2/3", "1/3", 0.8625]], "relaxed_in": "r²SCAN+rVV10", "starting_structure": "a calculated one from the Open Quantum Materials Database"}, "ground_state": {"method": "r²SCAN+rVV10", "program": "dft", "energy_above_hull_meV_per_atom": 17, "magnetic_order": "none"}, "notes_on_the_results": {"notes": ["Every transition is moved up by 0.30 eV, which without the coupling would make the least direct gap 1.67 eV, as in HSE06. The coupling narrows r²SCAN's least direct gap by 0.86 eV, to 0.51 eV, which the shift makes 0.81 eV. It narrows r²SCAN's band gap by 0.80 eV, and the same change turns the 1.60 eV in HSE06 into 0.79 eV.", "Some polarisation reaches 1 per μm at 0.83 eV, and at 1.19 eV all of them do, a spread of 0.36 eV. By axis, it is first reached at 0.83 eV across c and 1.19 eV along c. In between, the strongest absorption falls back to 1.5 per μm, at 1.19 eV.", "Up to 8 eV, the mean ε₂, smoothed by 0.1 eV, has peaks of 0.91 at 1.0 eV, 12 at 3.4 eV and 9.8 at 5.2 eV.", "Light of 589 nm lies above the direct gap, so the index there is the real part of a complex one, which we haven't tested and which can change fast with the wavelength. The mean index doesn't rise from 656 nm to 486, where it is 3.47 and 3.46, so it has no Abbe number.", "Sunlight (AM1.5G) offers 54.8 mA/cm² above the band gap of 0.79 eV, of which a film 500 nm thick on a mirror, with no reflection at its front, absorbs 48.2. With only the radiative loss of a perfect absorber with that gap, a film's efficiency would be 22.6%.", "Without the coupling, by the same functional and shift, absorption would reach 1 per μm at 1.91 eV, which is 0.31 eV above its band gap of 1.60 eV; the spread between polarisations would be 0.51 eV; at 589 nm the absorption would be 1.0 per μm and the index 3.28; a film's efficiency would be 20.5%.", "HSE06's own gap with the coupling is 0.67 eV, where this spectrum takes 0.79."]}, "run_times": {"this_property": ["r²SCAN single point, 2 runs (6 atoms): 6 s (72 k-points) and 11 s (225 k-points) on 4 vCPUs (AMD EPYC).", "r²SCAN single point with band energies, 3 runs (6 atoms, 72 k-points): from 8 s (bands at 19 k-points) to 14 s (bands at 58 k-points) on 4 vCPUs (AMD EPYC), summing to 32 s.", "HSE06 single point with band energies (6 atoms, 144 k-points, bands at 2 k-points): 40 s on 16 vCPUs (AMD EPYC).", "r²SCAN+SOC single point with band energies (6 atoms, 72 k-points, with a search for the band edges over many further k-points): 8 s on 16 vCPUs (AMD EPYC).", "r²SCAN+SOC single point with independent-particle optics (6 atoms, 144 k-points, 9,216-point k-mesh for the optics, 144 bands): 6.4 min on 16 vCPUs (AMD EPYC).", "r²SCAN single point with independent-particle optics (6 atoms, 144 k-points, 9,216-point k-mesh for the optics, 72 bands): 78 s on 16 vCPUs (AMD EPYC).", "r²SCAN single point with independent-particle optics (6 atoms, 144 k-points, 72 bands, k·p interpolation between the k-points): 26 s on 4 vCPUs (AMD EPYC).", "Together these used 2.3 vCPU-hours."]}}